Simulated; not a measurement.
{"title": "Co-reactant's ligand exchange, on α-cristobalite SiO₂(101) with 4.9 single silanols per nm²: first NbCl₅ binds at O–H and loses Cl as HCl; and in this step H₂O replaces the grafted group's Cl with OH, releasing HCl", "sort": "co-reactant's ligand exchange", "process": "Steps of this sort occur in a co-reactant's half-cycle of atomic layer deposition. These molecules and this surface are one of many combinations that were calculated for comparison, and need not be a working process.", "equation": "O–NbCl₄* + H₂O → O–NbCl₃(OH)* + HCl", "notation": "A star marks what is bound to the surface. The atoms before a grafted atom count the surface's hydrogens that its ligands have taken, and it may be bonded to more.", "surface": "α-cristobalite SiO₂(101) with 4.9 single silanols per nm², carrying the product of O–H* + NbCl₅ → O–NbCl₄* + HCl. Its Nb atom is bonded to one O and one OH of the face's own", "molecules": ["NbCl₅, niobium pentachloride", "H₂O, water", "HCl, hydrogen chloride"], "series": [{"series": "on α-cristobalite SiO₂(101) with 4.9 single silanols per nm²: first MCl₅ binds at O–H and loses Cl as HCl; and in this step H₂O replaces the grafted group's Cl with OH, releasing HCl", "what_changes": "the central atom M", "here": "Nb"}, {"series": "on α-cristobalite SiO₂(101) with 4.9 single silanols per nm²: first NbL₅ binds at O–H and loses L as HL; and in this step H₂O replaces the grafted group's L with OH, releasing HL", "what_changes": "the ligand L", "here": "Cl"}, {"series": "on α-cristobalite SiO₂(101) with 4.9 single silanols per nm²: first NbCl₅ binds at O–H and loses Cl as HCl; and in this step HY replaces the grafted group's Cl with Y, releasing HCl", "what_changes": "the molecule HY", "here": "H₂O"}, {"series": "on α-cristobalite SiO₂(101) with 4.9 single silanols per nm²: first NbCl₅ binds at O–H and loses Cl as HCl; and in this step H₂O replaces the grafted group's Cl with OH, releasing HCl, with or without a helper, whose own adsorption counts in energies from the gas", "what_changes": "the helping molecule", "here": "none"}], "method": {"slab": "The slab was cut from the bulk crystal, with two sheets of tetrahedra. Its lowest layers are held at the bulk's places, and their cut bonds are capped with H. Its top was annealed with the learned potential PET-MAD-S 1.6, and r²SCAN+rVV10 then chose among several forms. The cell has r²SCAN+rVV10's own lattice constants. For this record DFT relaxed all but the 40 held atoms of the slab's 116 (NbSi₃₂H₁₅O₆₄Cl₄), in a periodic cell of 12.86 by 12.86 Å at 99° (1.63 nm²) that is 25 Å high. Any DFT that went into making the slab beforehand, as for its lattice constants, was done in our DFT code, another plane-wave PAW code.", "dft": "Plane-wave PAW DFT in VASP 6.6.1, with a cutoff of 500 eV, the Γ point alone, Gaussian smearing of 0.01 eV and a dipole correction. Each gas is one molecule in a box, at the same cutoff. The PAW datasets are VASP's Cl_h, H_GW, Nb_sv_GW, O_GW_new and Si, whose projectors are applied in real space on slabs. Structures were converged on r²SCAN+rVV10's own forces, to 0.03 eV/Å unless a doubt says otherwise, by our optimiser, in which a learned potential only chooses the next point. Each energy is then a single point from a fresh start, with its total moment held at a whole number. Where a closed shell on a slab had orbitals that polarise easily, or a narrow gap, a start with opposed moments was tried too, and a triplet if that won, if the gap was narrow or, in r²SCAN+rVV10, if one atom had filled and empty levels close together. A molecule with a small gap was tried at other total moments. Other methods began from r²SCAN+rVV10's moments, and on a slab kept an open shell's total. The lowest state is given, and that search can miss a lower one. The values in HSE06-D3(BJ), rev-vdW-DF2 and RPBE are such single points on r²SCAN+rVV10's structures, and not those methods' own minima or saddles. RPBE has no dispersion term, so can put a state that dispersion binds, as it does a large adsorbed molecule, far too high. Short launches in RPBE start each run, seed its spins, and print the charges of r²SCAN+rVV10's orbitals, which they then hold still. Their energies and forces, of which VASP can warn, aren't used.", "search": "Paths were searched with the potential PET-MAD (PET-MAD-S 1.6, learned from r²SCAN without spin), with D3(BJ) added. From 11 choices of reacting atoms it relaxed 224 poses with the bonds half made, tried to climb from 33 of them to saddles, and drove the bonds from 20 other starts, and found 28 paths, repeats included. The choices were of these sorts: at the grafted Nb, with the molecule's hydrogen going straight to the Cl; at the grafted Nb, with the molecule's proton passed on by an OH bonded to one Si; at the grafted Nb, with the molecule's proton passed on by an OH bonded to one Nb and one Si. A second learned potential made 187 further searches for saddles and relaxed 200 poses of the adsorbed gas. The path that is given began as the second potential's proposal. 7 of the lowest paths were then tried in DFT. The record gives one that runs downhill from the gas if there is one, and otherwise the lowest, preferring those without side reactions. Each saddle has a negative curvature in DFT, and was followed down on both sides. A lower path, or another reaction altogether, may exist. Any barrier between the gas and the path's start wasn't searched for in DFT.", "clusters": "A value “on a cluster” is the slab's in HSE06-D3(BJ), plus the named method's less HSE06-D3(BJ)'s on H7Cl4NbO3Si, which is cut from each structure around the reacting atoms, with H on its 4 cut bonds. A gas is its own cluster. Those runs are PySCF's, all-electron and scalar-relativistic (X2C), with density fitting and no counterpoise correction. The functionals are in x2c-TZVPPall with added diffuse functions, and the VV10 and rVV10 terms are evaluated on densities that were converged without them. CCSD(T) is on restricted Hartree–Fock orbitals in x2c-TZVPPall, with a frozen core, and without the empty natural orbitals that MP2 and HSE06 hardly fill. MP2 adds those orbitals and the step to x2c-QZVPPall with diffuse functions, without extrapolating. Whatever the cluster leaves out, such as most of a molecule's binding by dispersion, stays the hybrid's. As a test of the cut, the change from r²SCAN+rVV10 to HSE06-D3(BJ) in the barrier differs by 0.00 eV between cluster and slab, or 0% of that value. In six other cases, ωB97M-V's values on a cluster lay a mean 0.07 eV (6%) from its values on the whole slab in our DFT code, mostly binding more, and 0.19 eV (25%) for one adsorption.", "zero_point_terms": "They are harmonic, from the vibrations of 12 atoms at and around the reacting bonds, with all the others held. Each is for r²SCAN+rVV10's own states, and needn't suit a method whose value is between others. DFT's are from central differences of 0.03 Å, which soften the turning of an X–H, so that a free H₂'s or HF's reads up to about 200i cm⁻¹. "}, "known_errors": ["This sort of step missed our check against measurements. Against 4 measured apparent activation energies, of silanes with silica's OH and of water with Al–CH₃, with zero-point terms added, r²SCAN+rVV10 was off by 0.27 eV on average (31% of their mean size), and too low in 2. On the same structures the error was 0.26 eV (30%) in HSE06-D3(BJ), 0.28 eV (33%) in rev-vdW-DF2, 0.48 eV (56%) in RPBE. Of 5 differences over 0.3 eV between those cases, r²SCAN+rVV10 had the right sign in 3, and was off by 0.45 eV (55%) on average. One reference was measured in supercritical CO₂, and one is our slope through two measured rates. No barrier of a metal precursor, or on a nitride, was checked. As a rough test of energies, one molecule's ligand exchanges in r²SCAN+rVV10 released this share of a whole cycle's measured heat, which includes the film's condensation: 72% for Al₂O₃. These checks, and any counts of repeated searches, are from calculations in our DFT code, another code. On our DFT code's structures for 81 cases, VASP's barriers and energies differed from that code's by a mean 0.016 eV in r²SCAN+rVV10 (1.4% of their mean size), by 0.009 eV or less in HSE06-D3(BJ) and RPBE (under 1%), and by 0.031 eV in rev-vdW-DF2 (3%). In the 38 quickest of 64 cases that were repeated whole, r²SCAN+rVV10's values differed by a median 0.013 eV (1%). But three of those searches ended with another path or site, and had values up to fourfold, or 1.5 eV, apart.", "In 97 random steps of this kind, searched with one potential, a second search with twice the tries found a path more than 0.1 eV lower, or one with no barrier, in 16, where barriers averaged 0.9 eV. Three slower ones hadn't ended, and neither search can find a mechanism that wasn't among its routes.", "In our DFT code, a finer k-mesh moved barriers and reaction energies by under 0.01 eV on average (under 1%), and by 0.17 eV at most.", "Energies are electronic ones, extrapolated to no smearing, with no zero-point, thermal or entropy terms and no spin–orbit coupling. They hold for this slab and coverage, and the slab's size wasn't varied for this case."], "doubts": ["Some of these results are doubtful; see the notes after them."], "reacting_bonds": {"site_and_mechanism": "at the grafted Nb, with the molecule's proton passed on by an OH bonded to one Nb and one Si", "bonds_to_form": ["Nb112–O117", "H118–O104", "H108–Cl113"], "bonds_to_break": ["O117–H118", "O104–H108"], "bonds_free_to_break_or_stay": ["Nb112–Cl113"]}, "outcome": "One saddle was found on the path.", "values": [{"quantity": "barrier", "definition": "The energy of the saddle less that of the path's start.", "eV": {"r²SCAN+rVV10": 0.9, "CCSD(T) on a cluster": 1.02, "HSE06-D3(BJ)": 0.92, "rev-vdW-DF2": 0.85, "RPBE": 0.87, "ωB97M-V on a cluster": 0.95}, "agreement": "The slab's 3 methods with dispersion span 0.07 eV, or 8% of r²SCAN+rVV10's value.", "zero_point_term_to_add_eV": {"r²SCAN+rVV10": -0.17}}, {"quantity": "saddle's energy from the gas", "definition": "The energy of the saddle less that of the reactants apart. It's negative where the saddle lies below the gas's level.", "eV": {"r²SCAN+rVV10": -0.27, "CCSD(T) on a cluster": -0.09, "HSE06-D3(BJ)": -0.23, "rev-vdW-DF2": -0.21, "RPBE": 0.05, "ωB97M-V on a cluster": -0.17}, "agreement": "The slab's 3 methods with dispersion agree on the sign, and span 0.06 eV, or 22% of r²SCAN+rVV10's value. RPBE, without dispersion, has the opposite sign to r²SCAN+rVV10.", "zero_point_term_to_add_eV": {"r²SCAN+rVV10": -0.06}}, {"quantity": "reverse barrier", "definition": "The energy of the saddle less that of the path's end.", "eV": {"r²SCAN+rVV10": 0.04, "CCSD(T) on a cluster": 0.14, "HSE06-D3(BJ)": 0.08, "rev-vdW-DF2": 0.05, "RPBE": 0.15, "ωB97M-V on a cluster": 0.12}, "agreement": "The slab's 3 methods with dispersion span 0.04 eV.", "zero_point_term_to_add_eV": {"r²SCAN+rVV10": -0.03}}, {"quantity": "adsorption energy", "definition": "The energy of the path's start less that of the reactants apart. It's negative where the gas binds. The value includes a change of the surface's own, in which O104–Nb112 parted. Only places near the reacting sites were searched.", "eV": {"r²SCAN+rVV10": -1.17, "CCSD(T) on a cluster": -1.1, "HSE06-D3(BJ)": -1.15, "rev-vdW-DF2": -1.06, "RPBE": -0.83, "ωB97M-V on a cluster": -1.13}, "agreement": "The slab's 3 methods with dispersion agree on the sign, and span 0.11 eV, or 9% of r²SCAN+rVV10's value. RPBE, without dispersion, has the same sign as r²SCAN+rVV10.", "zero_point_term_to_add_eV": {"r²SCAN+rVV10": 0.1}}, {"quantity": "reaction energy", "definition": "The energy of the products apart less that of the reactants apart. It's negative where the step releases energy. The surface after was relaxed from this path's end, and may not be in its lowest form.", "eV": {"r²SCAN+rVV10": -0.27, "CCSD(T) on a cluster": -0.28, "HSE06-D3(BJ)": -0.23, "rev-vdW-DF2": -0.25, "RPBE": -0.32, "ωB97M-V on a cluster": -0.33}, "agreement": "The slab's 3 methods with dispersion agree on the sign, and span 0.04 eV, or 15% of r²SCAN+rVV10's value. RPBE, without dispersion, has the same sign as r²SCAN+rVV10.", "zero_point_term_to_add_eV": {"r²SCAN+rVV10": -0.07}}, {"quantity": "reaction energy before anything leaves", "definition": "The energy of the path's end less that of the reactants apart.", "eV": {"r²SCAN+rVV10": -0.31, "CCSD(T) on a cluster": -0.23, "HSE06-D3(BJ)": -0.31, "rev-vdW-DF2": -0.27, "RPBE": -0.1, "ωB97M-V on a cluster": -0.29}, "agreement": "The slab's 3 methods with dispersion agree on the sign, and span 0.04 eV, or 13% of r²SCAN+rVV10's value. RPBE, without dispersion, has the same sign as r²SCAN+rVV10.", "zero_point_term_to_add_eV": {"r²SCAN+rVV10": -0.03}}, {"quantity": "desorption energy of what leaves", "definition": "The energy of the products apart less that of the path's end. It includes the surface's relaxation afterwards, and no barrier to it was searched for.", "eV": {"r²SCAN+rVV10": 0.04, "CCSD(T) on a cluster": -0.06, "HSE06-D3(BJ)": 0.08, "rev-vdW-DF2": 0.02, "RPBE": -0.22, "ωB97M-V on a cluster": -0.04}, "agreement": "The slab's 3 methods with dispersion agree on the sign, and span 0.06 eV. RPBE, without dispersion, has the opposite sign to r²SCAN+rVV10. CCSD(T) on a cluster has the opposite sign to r²SCAN+rVV10. ωB97M-V on a cluster has the opposite sign to r²SCAN+rVV10.", "zero_point_term_to_add_eV": {"r²SCAN+rVV10": -0.04}}], "rate_constants": {"about": "log₁₀ of rates in s⁻¹ over one saddle at one site, by harmonic transition-state theory. Each takes its method's energies, and r²SCAN+rVV10's quantum vibrations of the atoms that the zero-point terms cover, with those under 50 cm⁻¹ raised to that. The spread is that of the methods with dispersion. It isn't the whole error, since tunnelling, other paths, anharmonic motion and the other atoms' entropy are left out. None is given where a barrier is too low for the theory, or from a molecule that the method binds by under 3kT. They haven't been checked against measurements, and aren't rates of growth or etching.", "tables": [{"of": "From the gas over the saddle. It's for a free site and an ideal gas at 1 Torr, and holds while adsorbed molecules mostly desorb again. None is given where they would mostly fill the site.", "rates": [{"celsius": 300, "log10_per_second": {"r²SCAN+rVV10": null, "CCSD(T) on a cluster": 3.7, "HSE06-D3(BJ)": 4.9, "rev-vdW-DF2": 4.8, "RPBE": 2.5, "ωB97M-V on a cluster": 4.4}}, {"celsius": 400, "log10_per_second": {"r²SCAN+rVV10": 4.9, "CCSD(T) on a cluster": 3.5, "HSE06-D3(BJ)": 4.6, "rev-vdW-DF2": 4.5, "RPBE": 2.5, "ωB97M-V on a cluster": 4.2}, "spread_in_decades": 1.4}]}, {"of": "From the path's start over the saddle. The molecule can desorb instead, so this doesn't rank gases by how readily they react.", "rates": [{"celsius": 100, "log10_per_second": {"r²SCAN+rVV10": 2.5, "CCSD(T) on a cluster": 1.0, "HSE06-D3(BJ)": 2.2, "rev-vdW-DF2": 3.2, "RPBE": 2.9, "ωB97M-V on a cluster": 1.8}, "spread_in_decades": 2.2}, {"celsius": 200, "log10_per_second": {"r²SCAN+rVV10": 4.7, "CCSD(T) on a cluster": 3.4, "HSE06-D3(BJ)": 4.4, "rev-vdW-DF2": 5.2, "RPBE": 4.9, "ωB97M-V on a cluster": 4.1}, "spread_in_decades": 1.8}, {"celsius": 300, "log10_per_second": {"r²SCAN+rVV10": 6.1, "CCSD(T) on a cluster": 5.0, "HSE06-D3(BJ)": 5.9, "rev-vdW-DF2": 6.5, "RPBE": 6.3, "ωB97M-V on a cluster": 5.6}, "spread_in_decades": 1.5}, {"celsius": 400, "log10_per_second": {"r²SCAN+rVV10": 7.0, "CCSD(T) on a cluster": 6.2, "HSE06-D3(BJ)": 6.9, "rev-vdW-DF2": 7.4, "RPBE": 7.2, "ωB97M-V on a cluster": 6.6}, "spread_in_decades": 1.2}]}]}, "notes": ["A separate search over sites and conformers found no product of this equation alone that lies more than 0.05 eV below this path's.", "HSE06-D3(BJ)'s exact exchange is on VASP's coarser grid (PRECFOCK = Fast). "], "states": {"about": "All of these are r²SCAN+rVV10's, unless a key names another method. An atom's number is its place in the cell, and a bonded neighbour is any atom within about 1.3 times the sum of the covalent radii, which at a saddle can be a mere contact. Energies count from the surface before the step, with any arriving gas far away. An imaginary wavenumber is from DFT's curvature along a direction that the optimiser's model gave, so its size is roughly a lower limit. Stiff vibrations are the harmonic ones above 1300 cm⁻¹, of the atoms around the reacting bonds alone. A slab's gap and edges are those of the whole thin slab at its k-points, surface states and underside included, so they aren't the material's own. Where a molecule has no bound empty level, its LUMO is a state of its box. The dipole is the whole cell's, and is positive where its positive end is on top. Bader's charges are from VASP's smooth valence density, in basins that critic2 found, and in tests lay up to 0.23 e from those of our DFT code (about 6% of Si's, and 10% of H's). ", "in_order": [{"state": "the surface before the step", "is": "a minimum", "lengths_Å": {"H108–Cl113": 3.87, "O104–H108": 0.98, "Nb112–Cl113": 2.36}, "stiff_vibrations_per_cm": [3552], "bonded_neighbours_Å": {"O104": "H108 0.98, Si81 1.68, Nb112 2.40", "H108": "O104 0.98", "Nb112": "O98 1.90, O104 2.40, Cl116 2.26, Cl114 2.33, Cl113 2.36, Cl115 2.38", "Cl113": "Nb112 2.36"}, "bader_charges_e": {"O104": -1.48, "H108": 0.7, "Nb112": 2.57, "Cl113": -0.54}, "gap_eV": {"r²SCAN+rVV10": 2.74, "HSE06-D3(BJ)": 3.64}, "band_edges_from_the_vacuum_eV": {"r²SCAN+rVV10": {"highest_filled": -7.95, "lowest_empty": -5.21}, "HSE06-D3(BJ)": {"highest_filled": -8.58, "lowest_empty": -4.94}}, "dipole_e_Å": -0.35}, {"state": "the arriving gas", "is": "a molecule of H₂O", "lengths_Å": {"O117–H118": 0.96}, "stiff_vibrations_per_cm": [1629, 3778, 3882], "bonded_neighbours_Å": {"O117": "H118 0.96, H119 0.96", "H118": "O117 0.96"}, "bader_charges_e": {"O117": -1.25, "H118": 0.62}, "homo_lumo_gap_eV": {"r²SCAN+rVV10": 7.19, "HSE06-D3(BJ)": 7.95}}, {"state": "the path's start", "is": "a minimum", "energy_eV": -1.17, "lengths_Å": {"Nb112–O117": 2.24, "H118–O104": 1.67, "H108–Cl113": 2.44, "O117–H118": 0.99, "O104–H108": 0.97, "Nb112–Cl113": 2.42}, "stiff_vibrations_per_cm": [1656, 3214, 3690, 3696], "bonded_neighbours_Å": {"O104": "H108 0.97, Si81 1.64", "H108": "O104 0.97", "Nb112": "O98 1.91, O117 2.24, Cl116 2.28, Cl115 2.32, Cl114 2.32, Cl113 2.42", "Cl113": "Nb112 2.42", "O117": "H119 0.97, H118 0.99, Nb112 2.24", "H118": "O117 0.99"}, "bader_charges_e": {"O104": -1.47, "H108": 0.68, "Nb112": 2.6, "Cl113": -0.6, "O117": -1.36, "H118": 0.72, "sum over the atoms from the gas": 0.05}, "gap_eV": {"r²SCAN+rVV10": 2.95, "HSE06-D3(BJ)": 3.83}, "dipole_e_Å": -0.43, "other_bonds_since_the_reactants": "O104–Nb112 parted"}, {"state": "the saddle", "is": "a saddle", "energy_eV": -0.27, "lengths_Å": {"Nb112–O117": 1.88, "H118–O104": 0.97, "H108–Cl113": 1.47, "O117–H118": 2.33, "O104–H108": 1.3, "Nb112–Cl113": 2.73}, "angles_deg": {"H118–O117–Nb112": 118, "Cl113–Nb112–O117": 86, "O117–H118–O104": 130, "H108–O104–H118": 104, "O104–H108–Cl113": 176, "Nb112–Cl113–H108": 94}, "stiff_vibrations_per_cm": [1306, 3608, 3679], "bonded_neighbours_Å": {"O104": "H118 0.97, Si81 1.68", "H108": "Cl113 1.47", "Nb112": "O117 1.88, O98 1.94, Cl115 2.29, Cl114 2.32, Cl116 2.39, Cl113 2.73", "Cl113": "H108 1.47, Nb112 2.73", "O117": "H119 0.97, Nb112 1.88", "H118": "O104 0.97"}, "bader_charges_e": {"O104": -1.43, "H108": 0.52, "Nb112": 2.65, "Cl113": -0.54, "O117": -1.19, "H118": 0.72}, "gap_eV": {"r²SCAN+rVV10": 3.24, "HSE06-D3(BJ)": 4.18}, "dipole_e_Å": -0.62, "other_bonds_since_the_reactants": "O104–Nb112 parted"}, {"state": "the path's end", "is": "a minimum", "energy_eV": -0.31, "lengths_Å": {"Nb112–O117": 1.86, "H118–O104": 0.96, "H108–Cl113": 1.37, "O117–H118": 3.62, "O104–H108": 1.5, "Nb112–Cl113": 2.83}, "stiff_vibrations_per_cm": [1879, 3603, 3790], "bonded_neighbours_Å": {"O104": "H118 0.96, Si81 1.66", "H108": "Cl113 1.37", "Nb112": "O117 1.86, O98 1.93, Cl115 2.28, Cl114 2.33, Cl116 2.40, Cl113 2.83", "Cl113": "H108 1.37, Nb112 2.83", "O117": "H119 0.97, Nb112 1.86", "H118": "O104 0.96"}, "bader_charges_e": {"O104": -1.43, "H108": 0.47, "Nb112": 2.63, "Cl113": -0.47, "O117": -1.17, "H118": 0.68}, "gap_eV": {"r²SCAN+rVV10": 3.34, "HSE06-D3(BJ)": 4.27}, "dipole_e_Å": -0.43, "other_bonds_since_the_reactants": "O104–Nb112 parted"}, {"state": "the surface after the step", "is": "a minimum", "lengths_Å": {"Nb112–O117": 1.83, "H118–O104": 0.97, "O117–H118": 3.2}, "stiff_vibrations_per_cm": [3111, 3686], "bonded_neighbours_Å": {"O104": "H118 0.97, Si81 1.65, Nb112 2.48", "Nb112": "O117 1.83, O98 1.92, O104 2.48, Cl115 2.26, Cl114 2.40, Cl116 2.41", "O117": "H119 1.00, Nb112 1.83", "H118": "O104 0.97"}, "bader_charges_e": {"O104": -1.47, "Nb112": 2.65, "O117": -1.14, "H118": 0.67}, "gap_eV": {"r²SCAN+rVV10": 3.35, "HSE06-D3(BJ)": 4.29}, "band_edges_from_the_vacuum_eV": {"r²SCAN+rVV10": {"highest_filled": -7.74, "lowest_empty": -4.39}, "HSE06-D3(BJ)": {"highest_filled": -8.39, "lowest_empty": -4.1}}, "dipole_e_Å": -0.56}, {"state": "the leaving gas", "is": "a molecule of HCl", "lengths_Å": {"H108–Cl113": 1.28}, "stiff_vibrations_per_cm": [2970], "bonded_neighbours_Å": {"H108": "Cl113 1.28", "Cl113": "H108 1.28"}, "bader_charges_e": {"H108": 0.29, "Cl113": -0.29}, "homo_lumo_gap_eV": {"r²SCAN+rVV10": 7.8, "HSE06-D3(BJ)": 8.31}}]}, "structures": {"about": "Positions in Å of the reacting groups and the atoms that hold them, with the vacuum along +z. The slab is periodic in its plane, so two bonded atoms may be printed a cell apart. The minima and saddles are r²SCAN+rVV10's.", "the path's start": "Si81 5.13 12.31 12.77; O98 1.27 11.15 13.86; O104 4.99 11.63 14.26; H108 4.81 12.26 14.98; Nb112 1.27 10.84 15.74; Cl113 2.67 12.81 16.00; Cl114 1.70 10.34 17.97; Cl115 0.47 8.70 15.40; Cl116 -0.70 11.94 16.08; O117 3.26 9.92 15.32; H118 3.92 10.49 14.84; H119 3.38 9.03 14.96", "the saddle": "Si81 5.11 12.28 12.71; O98 1.33 11.17 13.81; O104 4.89 11.63 14.25; H108 4.02 12.19 15.03; Nb112 1.33 10.57 15.66; Cl113 2.99 12.74 15.92; Cl114 1.59 10.46 17.97; Cl115 -0.11 8.82 15.36; Cl116 -0.40 12.20 15.96; O117 2.91 9.59 15.33; H118 4.70 10.68 14.30; H119 3.43 8.94 14.84", "the path's end": "Si81 5.14 12.30 12.72; O98 1.25 11.11 13.84; O104 4.92 11.65 14.24; H108 3.87 12.16 15.17; Nb112 1.13 10.44 15.65; Cl113 2.90 12.62 16.02; Cl114 1.34 10.33 17.96; Cl115 -0.41 8.80 15.29; Cl116 -0.48 12.21 15.94; O117 2.67 9.44 15.37; H118 5.71 11.30 14.68; H119 3.39 9.15 14.78"}, "notes_on_the_results": {"doubts": ["What leaves is still bonded at the path's end (Nb112–Cl113), yet its leaving costs little or nothing. The surface's rearrangement afterwards probably hides that cost, so the desorption energy and the largest rise may be far too low.", "Another proposed path, which might be lower, came to nothing in DFT. The path has a hump, at which no saddle was found."]}, "run_times": ["search for the lowest product with the learned potential PET-MAD and D3(BJ), 2 runs (118 to 119 atoms): 458 to 461 s each on 16 vCPUs (AMD EPYC).", "first guesses at the step's saddles with the learned potential PET-MAD and D3(BJ), 2 runs (118 to 119 atoms): 356 to 506 s each on 16 vCPUs (AMD EPYC).", "relaxations with a learned potential, and not DFT, 3 runs (116 to 119 atoms): 40 to 50 s each on one shared H100.", "checks of the proposed structures with the learned potential PET-MAD and D3(BJ), 3 runs (118 to 119 atoms): 33 to 352 s each on 8 vCPUs (AMD EPYC, Intel Xeon).", "search for the step's paths with the learned potential PET-MAD and D3(BJ) (119 atoms): 6,474 s on 16 vCPUs (AMD EPYC).", "searches for saddles and their ends with a learned potential, and not DFT, 3 runs (119 atoms): 21 to 544 s each on one shared H100.", "single points of a molecule or a capped cluster in HSE06-D3(BJ), ωB97M-V, r²SCAN+rVV10, in a triple-zeta basis, in PySCF, 7 runs (2 to 16 atoms): 7 to 218 s each on 8 vCPUs (AMD EPYC, Intel Xeon).", "CCSD(T) of a molecule or a capped cluster in a triple-zeta basis, with MP2 in a quadruple-zeta one, in PySCF, 5 runs (13 to 16 atoms): 964 to 2,158 s each on 16 vCPUs (AMD EPYC, Intel Xeon).", "CCSD(T) of a molecule or a capped cluster in a triple-zeta basis, with MP2 in a quadruple-zeta one, in PySCF, 2 runs (2 to 3 atoms): 6 to 9 s each on 8 vCPUs (AMD EPYC, Intel Xeon)."]}